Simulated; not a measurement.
{"formula": "ZnFe2(SeO3)4", "space_group": "Pc", "property": "surface energy and band edges", "of": {"face": "(0 0 1)", "terminations": ["O (out of SeO), with O at 0.26 Å, Se at 0.74 Å, Se at 1.66 Å, O at 1.74 Å, 2 O at 1.93 Å, Fe2O2 at 2.37 Å, O at 2.70 Å, O at 2.88 Å, ZnO at 3.15 Å, Se at 3.72 Å, SeO at 4.01 Å and O at 4.31 Å beneath it as cut", "2 O, with Se (out of SeO) at 0.47 Å and Se at 0.74 Å beneath it as cut"]}, "method": {"name": "r²SCAN+U (U = 2.5 eV on Fe) on a slab", "program": "dft"}, "notes": ["The cut isn't flat, but goes round some atoms.", "The cut breaks 6.1 Fe–O (1.97 to 2.15 Å) and 1.5 Zn–O (2.01 Å) bonds per nm², for the two new faces together.", "The slab's two sides differ, so its energy and stress are their means, and any pair of numbers is in the order of the terminations.", "With a U, the d or f electrons at a face may have several states, and no other was sought.", "The slab is bare and stoichiometric. A learned potential (PET-OMat) chose its cut.", "The remaining notes are on the crystal's structure and ground state.", "In our tests on oxides, the gap in r²SCAN with a U missed measured ones by 0.5 eV on average, and was about as often too wide as too narrow.", "r²SCAN+U can choose the wrong magnetic order, or give one to a crystal that really has none."], "caution": "Some of these results are doubtful; see the notes after them.", "values": {"mean_surface_energy_J_per_m2": null, "ionisation_energy_eV": null, "electron_affinity_eV": null}, "structure": {"cell": {"a": 8.223, "b": 8.033, "c": 8.091, "beta": 92.26}, "sites": [["Zn", "2a", 0.0002, 0.0997, -0.0005], ["Fe", "2a", 0.1629, 0.2621, 0.4055], ["Fe", "2a", 0.6539, 0.2367, 0.8989], ["Se", "2a", 0.3408, 0.0685, 0.1081], ["Se", "2a", 0.4835, 0.4419, 0.5748], ["Se", "2a", 0.7485, 0.1798, 0.3203], ["Se", "2a", 0.9722, 0.4026, 0.7066], ["O", "2a", 0.046, 0.4688, 0.3573], ["O", "2a", 0.1431, 0.305, 0.6476], ["O", "2a", 0.175, 0.19, 0.165], ["O", "2a", 0.2235, 0.0169, 0.449], ["O", "2a", 0.3886, 0.3361, 0.4132], ["O", "2a", 0.4436, 0.215, 0.0086], ["O", "2a", 0.5855, 0.2795, 0.667], ["O", "2a", 0.6393, 0.008, 0.3497], ["O", "2a", 0.6405, 0.4711, 0.9713], ["O", "2a", 0.7981, 0.164, 0.1148], ["O", "2a", 0.8945, 0.2477, 0.8301], ["O", "2a", 0.9347, 0.1291, 0.4134]], "relaxed_in": "r²SCAN+U (U = 2.5 eV on Fe)", "starting_structure": "a calculated one from the Materials Project", "slab": {"atoms": 114, "thickness_A": 24.3, "surface_cell": {"a": 8.03, "b": 8.22, "gamma": 90.0}}}, "ground_state": {"method": "r²SCAN+U", "program": "dft", "energy_above_hull_meV_per_atom": 1, "magnetic_order": "antiferromagnetic"}, "notes_on_the_results": {"notes": ["As cut, the slab has an electric field inside, from a polar cut or from charge that passes between its sides, and it wasn't relaxed. Another termination of this face needn't have one. Such a field tilts a slab's levels, and makes its energy depend on its thickness. So its figures are unreliable, and none is given as a value."], "on_the_method": {"known_error": "None applies, since it gives no value."}}, "run_times": {"this_property": ["The learned potential PET-OMat, first guess at the structure, which DFT may not use (38 atoms): 19 s on 4 vCPUs (Intel Xeon).", "The learned potential PET-OMat, screening and relaxations of candidate slabs, 6 runs: from 96 s (at most 96 atoms, 1 face) to 7.8 min (at most 200 atoms, 6 faces) on 16 vCPUs (AMD EPYC), summing to 26 min.", "r²SCAN+U relaxation in a fixed cell, 4 runs (spin-polarised, cell with vacuum): from 95 s (76 atoms, 4 k-points, 7 steps) to 20 min (114 atoms, 6 k-points, 13 steps) on 16 vCPUs (AMD EPYC), summing to 32 min.", "r²SCAN+U single point, 23 runs (spin-polarised): from 36 s (38 atoms, 3×3×3 k-mesh) to 40 min (114 atoms, 49 k-points, cell with vacuum) on 16 vCPUs (AMD EPYC), summing to 3.3 h.", "r²SCAN+U single point, 2 runs (114 atoms, 35 k-points, spin-polarised, cell with vacuum): 15 to 22 min each on 32 vCPUs (AMD EPYC).", "r²SCAN+U single point with band energies, 3 runs (spin-polarised): from 37 s (38 atoms, 3×3×3 k-mesh, bands at 1 k-point) to 9.7 min (114 atoms, 12 k-points, bands at 17 k-points, cell with vacuum) on 16 vCPUs (AMD EPYC), summing to 17 min.", "HSE06 single point with band energies (38 atoms, 3×3×3 k-mesh, bands at 4 k-points, spin-polarised): 2.2 min on 32 vCPUs (AMD EPYC).", "HSE06 single point (76 atoms, 4 k-points, spin-polarised, cell with vacuum): 4.2 min on 16 vCPUs (AMD EPYC).", "Together these used 94 vCPU-hours.", "These runs were for 6 cuts of its faces together."]}}